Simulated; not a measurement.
{"formula": "NaAlCrF6", "space_group": "Imma", "property": "magnetic ordering temperature, exchange couplings and magnons", "method": {"name": "r²SCAN+U (U = 1 eV on Cr) fit to collinear orders' energies, with a classical Monte Carlo", "program": "The DFT code and UppASD 6.0.2", "known_error": "On oxides and fluorides with a U it was mostly too low, and came within a quarter of the measured ordering temperature for 7 of 9 in our first test but only 1 of 11 in a second, where it gave 0.1 to 2 times the measured one, and it was far too high for a ferromagnetic iodide."}, "notes": ["These values belong to the calculated collinear order, which may well not be the real one, and another order would have others.", "The couplings are from the energies of collinear orders, with the relaxed crystal held. 14 runs were made, in cells of up to 36 atoms. The k-meshes have 24 to 48 points.", "The model leaves out anisotropy, which can hold a collinear order against a small gain.", "The Curie–Weiss temperature is much rougher than an ordering temperature, and can have the wrong sign where couplings compete.", "A coupling's neighbours are the number of such pairs that an atom of its first site has, on average.", "With the same couplings, quantum spins S would have mean-field and Curie–Weiss temperatures (S + 1)/S times as large as these classical ones.", "With a U the couplings and magnons may still be too strong. Classical spins order too low, which can hide that in the temperature.", "The remaining notes are on the crystal's structure and ground state.", "In our tests on five chlorides and bromides, the gap in r²SCAN with a U was up to 1.5 eV too narrow. We have tested no fluoride, whose gap may be several eV too narrow.", "r²SCAN+U can choose the wrong magnetic order, or give one to a crystal that really has none."], "caution": "Some of these results are doubtful; see the notes after them.", "structure": {"cell": {"a": 6.903, "b": 6.735, "c": 9.8}, "sites": [["Na", "4e", 0, 0.25, 0.5543], ["Cr", "4a", 0, 0, 0], ["Al", "4c", 0.25, 0.25, 0.25], ["F", "4e", 0, 0.25, 0.2046], ["F", "4e", 0, 0.25, 0.9025], ["F", "16j", 0.2834, 0.0643, 0.1208]], "relaxed_in": "r²SCAN+U (U = 1 eV on Cr)", "starting_structure": "a guess, made by putting other elements into a known structure and scaling its cell"}, "values": {"curie_temperature_K": null, "mean_field_temperature_K": null, "curie_weiss_temperature_K": 27, "model_keeps_the_order": false, "magnon_bandwidth_meV": null, "mean_spins_with_what_they_induce_μB": {"Cr": 4.0}, "chief_couplings": [{"pair": "Cr–Cr", "distance_Å": 3.37, "neighbours": 2, "J_meV": 3.53}, {"pair": "Cr–Cr", "distance_Å": 5.99, "neighbours": 4, "J_meV": 0.01}, {"pair": "Cr–Cr", "distance_Å": 6.73, "neighbours": 2, "J_meV": -0.02}, {"pair": "Cr–Cr", "distance_Å": 6.87, "neighbours": 4, "J_meV": -0.01}, {"pair": "Cr–Cr", "distance_Å": 6.9, "neighbours": 2, "J_meV": -0.04}]}, "ground_state": {"method": "r²SCAN+U", "program": "dft", "energy_above_hull_meV_per_atom": 89, "magnetic_order": "ferromagnetic", "kind_of_order_is_decided_in_this_method": false}, "notes_on_the_results": {"notes": ["They are fitted to E = −Σ J e·e over pairs of unit vectors, so a positive J favours parallel spins. There are 6 couplings, out to 6.9 Å, which take in those of longer bonds. Of the couplings, 1 is too small to tell from none, and taken as none. The fit misses the energies by 0.00 meV per spin, where those energies span 7.2 meV per spin.", "All of one atom's couplings add up to: Cr +6.92 meV.", "Cooled in UppASD, the model ends in a spiral or canted state, 0.09 meV per spin below this order. That gain is 2.5% of the cooled state's energy. In that state the Cr–Cr pairs at 6.87 Å that are parallel in this order have a mean cosine of −0.05, and the Cr–Cr pairs at 6.90 Å that are parallel in this order have a mean cosine of −0.99.", "In a classical Monte Carlo (UppASD) the cooled state orders at 2.8 K, against 27 K in mean field. Since that state isn't the collinear order that was calculated, neither of its temperatures is given as a value. Its couplings of over a twentieth of the strongest join the spins only into chains. The Monte Carlo's figure then rests on what little holds the order together, and on the shape of the sample that was simulated, so it isn't given as a value. Whether and where the real crystal orders would also depend on quantum fluctuations and on the anisotropy, which is left out.", "The remaining notes are on the crystal's structure and ground state.", "The crystal's relaxation moved far from the starting structure.", "The lowest calculated mixture of competing phases rests on the fitted energy of Cr, with which that metal's compounds are usually off by 0.1 eV for each of its atoms, and seldom by over 0.3. Alloys and other metal-rich compounds of Cr are left out in r²SCAN+U, and one of them might lower the mixture.", "The magnetic order is undecided, since the lowest states are too close to rank with confidence.", "The gap depends on the order: in r²SCAN+U and on the same k-points, another state, with opposed spins and no net moment, has a gap that is 0.13 eV wider."]}, "run_times": {"this_property": ["r²SCAN+U single point, 2 runs (18 atoms, 48 k-points, spin-polarised): 17 to 22 s each on 4 vCPUs (Intel Xeon).", "r²SCAN+U single point, 12 runs (36 atoms, spin-polarised): from 9 s (24 k-points) to 26 s (30 k-points) on 16 vCPUs (Intel Xeon), summing to 3.2 min.", "UppASD, classical Heisenberg Monte Carlo temperature scan with the model's ground state (2 spins and 14 couplings per cell, supercells of some thousands of spins): 36 s on 16 vCPUs (AMD EPYC).", "Together these used 63 vCPU-minutes."]}}